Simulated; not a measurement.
{"step": "Al(N(CH3)2)2(EtCp)* → Al(N(CH3)2)(EtCp)* + N(CH3)2*", "abbreviations": {"EtCp": "ethylcyclopentadienyl, C7H9"}, "face": "NiAl(110)", "about": "Part of a network of reactions for the thermal atomic layer deposition of NiAl on itself. The slab was cut from the crystal at rev-vdW-DF2's lattice (a = 2.881 Å), and is 6.2 Å thick, with its lowest 50% of atoms held and Al and Ni outermost. In rev-vdW-DF2 it had the lowest surface energy of 8 endings of 5 low-index faces that aren't polar, each in its smallest cell, at chemical potentials midway between those of the film's equilibria with its two neighbouring solids. In rev-vdW-DF2's tests of this slab with Cl, CO and an adatom, a finer k-mesh than the energies' moved an energy of adsorption by up to 0.02 eV (1.2%), a wider cell (where the site was the same) by 0.01 eV (1.1%), and more held layers by 0.04 eV (2.9%), where the percentages are of those energies' mean size.", "method": "Plane-wave PAW DFT in our DFT code. rev-vdW-DF2 made the structures and vibrations, from starts that learned potentials proposed, and r²SCAN+rVV10, optB88-vdW and RPBE are single points on those structures. optB88-vdW is close kin to rev-vdW-DF2, so their agreement shows little, and RPBE has no dispersion, so it binds large fragments too weakly. A star marks what is adsorbed. Each fragment is alone in its cell on a clean face, where a film that grows is crowded and rough. Energies are electronic, with no zero-point energy unless they say so. The slab is Al56Ni56, with its lowest 56 atoms held, in a cell of 1.64 nm² by 25 Å, with a dipole correction. Its k-mesh is 2×2 shifted for structures and 3×3 for energies, which are extrapolated from a Gaussian smearing of 0.2 eV. Each energy had a search for lower electronic states. rev-vdW-DF2's also tested for a magnet, and the other methods have spin only where it found one. Wavenumbers are with the slab held still, so by the reduced mass the stretch of a bond to one of its atoms is too low, by up to about half where that atom is much the lighter. Reactants and products are each at their lowest found, and apart, from runs that aren't among those timed here. Free molecules and solids were relaxed in rev-vdW-DF2 too, in cells and meshes of their own, and each method has one cutoff for them and the slab. Atoms count as bonded within 1.22 times the sum of their covalent radii plus 0.1 Å, and hollows of different stacking aren't told apart.", "search": "The learned potential PET-MAD began 18 scans and 40 guesses with the bonds half made, and refined the lowest, which it also tried at 24 other places. Another learned potential climbed from 32 copies of the lowest tops. DFT tried 3 of the lowest paths, and a lower one may exist. Moves between sites and conformers are taken to be faster than the step. One calculator jumped between all these structures, which is the likely cause of any warning on its trajectory's energy.", "known_errors": ["Against 15 barriers of small molecules on Ru, Rh, Ir and NiAl, derived from measurements (three are those of functionals that match molecular beams, one of them RPBE), the mean absolute error was 0.41 eV (46% of the mean size) in rev-vdW-DF2, 0.50 (55%) in r²SCAN+rVV10, 0.35 (39%) in optB88-vdW and 0.16 (18%) in RPBE. On average rev-vdW-DF2 put the 7 from the gas 0.56 eV (77%) too low, the 5 splittings on the surface 0.29 eV (31%) too low and the 3 recombinations 0.28 eV (22%) too high. In rev-vdW-DF2, 29 differences between them of over 0.2 eV (0.87 on average) were 58% off, and 86% had the right sign. So rev-vdW-DF2 missed our pass mark (0.2 eV and 25%, with differences under 50% off and 85% right in sign). RPBE met it. Trends between faces are barely tested. No measured case had a halogen, a precursor or a large ligand, or was on Mo or a silicide.", "In all 26 whole reactions that were checked against tabulated enthalpies (of metal halides, carbonyls and RuO₄), all four methods put the way from the gaseous precursor to the film too far uphill, by a mean 1.6 to 1.9 eV a molecule (47% to 57% of the mean size). Their spread doesn't show this error, and how it's shared among the steps is unknown.", "A random 162 steps were searched again on PET-MAD alone, about three times as hard and from another seed. In rev-vdW-DF2 its top was over 0.1 eV lower (about 14% of a typical barrier) in 24, and that much higher in 11. Only 10 of the lower ones were converged saddles that lead to the products, and those were at most 0.5 eV lower.", "As a test of the program alone, VASP made r²SCAN+rVV10 single points on the same structures for 1099 steps of smaller fragments without spin. Its barriers differed from our DFT code's by a mean 0.004 eV (0.6% of their mean size), and by at most 0.03."], "outcome": "The top is a saddle that was converged on DFT's forces, with a negative curvature along its mode. DFT relaxations from its two sides gave the structures before and after it. Those could stop at 0.05 eV/Å, so either may be a shelf and no true minimum.", "top_above_the_reactants_eV": {"rev-vdW-DF2": 0.63, "r²SCAN+rVV10": 0.66, "optB88-vdW": 0.66, "RPBE": 0.57, "range": "0.09 eV, 14% of their mean size (0.03 eV without RPBE)"}, "top_above_the_free_molecule_eV": {"rev-vdW-DF2": -1.94, "r²SCAN+rVV10": -2.09, "optB88-vdW": -2.06, "RPBE": 0.25, "range": "2.34 eV, 148% of their mean size (0.15 eV without RPBE)", "signs": "differ, but only by RPBE's"}, "reaction_energy_eV": {"rev-vdW-DF2": 0.11, "r²SCAN+rVV10": 0.1, "optB88-vdW": 0.2, "RPBE": -0.07, "range": "0.27 eV, 225% of their mean size (0.10 eV without RPBE)", "signs": "differ, but only by RPBE's"}, "rates": {"about": "By transition-state theory, at kT/h over the highest in free energy of the top and the two sides, with no tunnelling, diffusion or count of equivalent paths. Where two fragments meet, a constant is per site, and is to be multiplied by both coverages. The adsorbate's atoms vibrate harmonically on a rigid slab, with imaginary modes and those under 50 cm⁻¹ raised to that, which understates the entropy of what is loosely bound.", "°C": [200, 300, 400], "forward": {"rev-vdW-DF2_zero_point_change_to_the_top_eV": -0.05, "rev-vdW-DF2_prefactor_over_the_top_at_300_°C_per_s": "1.5e+13", "log10_rate_constant_per_s": {"rev-vdW-DF2": [6.9, 8.1, 8.9], "r²SCAN+rVV10": [6.6, 7.8, 8.6], "optB88-vdW": [6.6, 7.8, 8.6], "RPBE": [7.6, 8.6, 9.3], "range": [1.0, 0.8, 0.7], "range_without_RPBE": [0.3, 0.3, 0.3]}}, "backward": {"rev-vdW-DF2_zero_point_change_to_the_top_eV": 0.01, "rev-vdW-DF2_prefactor_over_the_top_at_300_°C_per_s": "1.2e+12", "log10_rate_constant_per_s": {"rev-vdW-DF2": [6.4, 7.4, 8.1], "r²SCAN+rVV10": [6.0, 7.0, 7.8], "optB88-vdW": [7.0, 7.9, 8.5], "RPBE": [5.1, 6.3, 7.2], "range": [1.9, 1.6, 1.3], "range_without_RPBE": [1.0, 0.9, 0.7]}}, "from_the_gas": {"about": "Of an ideal gas that is trapped at every collision, and then either leaves or takes this step, on 15 sites a nm².", "collisions_per_site_and_s_at_10_Pa": [5600.0, 5100.0, 4700.0], "log10_chance_per_collision": {"rev-vdW-DF2": [0.0, 0.0, 0.0], "r²SCAN+rVV10": [0.0, 0.0, 0.0], "optB88-vdW": [0.0, 0.0, 0.0], "RPBE": [-11.1, -10.5, -10.0], "range": [11.1, 10.5, 10.0], "range_without_RPBE": [0.0, 0.0, 0.0]}}}, "in_rev-vdW-DF2": {"apart": {"Al(N(CH3)2)2(EtCp)*": "Al to 2 Al and 1 Ni; N to 1 Al (×2)", "Al(N(CH3)2)(EtCp)*": "Al to 2 Al and 2 Ni; N to 1 Al", "N(CH3)2*": "N to 2 Al"}, "along_the_path": {"before": {"eV_against_the_top_on_the_structures_mesh": -0.64, "parting_Al1–N22_Å": 1.99, "bonded": "Al to 2 Al and 1 Ni; N to 1 Al (×2)"}, "top": {"eV_against_the_top_on_the_structures_mesh": 0.0, "parting_Al1–N22_Å": 3.23, "bonded": "Al to 2 Al and 1 Ni; N to 1 Al (×2)"}, "after": {"eV_against_the_top_on_the_structures_mesh": -0.44, "parting_Al1–N22_Å": 4.66, "bonded": "Al to 2 Al and 2 Ni; N to 2 Al; N to 1 Al"}}, "at_the_top": {"bonds_to_the_slab_Å": {"Al1–Ni(s)": [2.31], "Al1–Al(s)": [2.82, 3.12], "N22–Al(s)": [1.9], "N31–Al(s)": [2.08]}, "own_bonds_Å": {"C2–C6": 1.52, "C6–C9": 1.5, "Al1–C10": 2.31, "C9–C10": 1.41, "Al1–C12": 2.08, "C10–C12": 1.46, "C12–C14": 1.44, "C9–C16": 1.43, "C14–C16": 1.39, "C18–N22": 1.46, "N22–C23": 1.46, "Al1–N31": 1.96, "C27–N31": 1.48, "N31–C32": 1.48}, "bader_charge_e": -0.45, "bader_charges_e": {"Al1": 1.93, "C2": 0.03, "C6": 0.04, "C9": -0.05, "C10": -0.27, "C12": -0.46, "C14": -0.07, "C16": -0.07, "C18": 0.33, "N22": -1.33, "C23": 0.32, "C27": 0.28, "N31": -1.49, "C32": 0.3}, "work_function_eV": {"clean": 4.87, "with_it": 4.13}, "d_band_centre_of_the_bonded_atoms_when_clean_eV": -1.54, "largest_move_of_a_slab_atom_Å": 0.37, "wavenumbers_cm-1": "75i 37 47 69 76 80 95 105 128 139 154 164 179 190 205 211 224 230 238 247 260 274 300 315 340 350 355 414 417 451 489 513 589 610 613 723 739 750 793 828 872 888 900 925 975 994 1016 1028 1032 1045 1055 1061 1066 1071 1090 1105 1124 1130 1192 1202 1209 1211 1238 1287 1336 1356 1363 1378 1379 1394 1400 1402 1405 1411 1417 1424 1429 1437 1439 1440 1448 1454 1456 1489 2793 2825 2856 2871 2874 2886 2896 2915 2922 2932 2950 2951 2979 2981 2983 3009 3080 3085 3105 3130 3139", "structure_Å": "Al1 0.00 0.00 2.06; C2 1.04 4.19 3.68; H3 1.32 5.25 3.55; H4 1.26 3.90 4.72; H5 1.70 3.60 3.02; C6 -0.43 3.98 3.34; H7 -1.06 4.61 3.98; H8 -0.62 4.35 2.31; C9 -0.90 2.56 3.44; C10 -0.15 1.45 3.85; H11 0.86 1.48 4.27; C12 -1.02 0.27 3.86; H13 -0.83 -0.63 4.44; C14 -2.32 0.75 3.46; H15 -3.21 0.13 3.36; C16 -2.23 2.11 3.19; H17 -3.04 2.74 2.83; C18 -2.29 -2.65 2.79; H19 -2.72 -1.80 2.25; H20 -3.05 -3.47 2.77; H21 -2.15 -2.38 3.85; N22 -1.03 -3.06 2.18; C23 -0.49 -4.18 2.95; H24 -1.20 -5.03 2.99; H25 0.44 -4.56 2.49; H26 -0.28 -3.88 3.99; C27 2.76 0.26 2.83; H28 2.67 0.34 3.93; H29 2.59 1.26 2.39; H30 3.80 -0.04 2.61; N31 1.80 -0.73 2.30; C32 2.01 -1.98 3.07; H33 1.69 -1.86 4.12; H34 1.45 -2.80 2.61; H35 3.08 -2.25 3.06; Al(s) -0.58 2.27 -0.01; Al(s) 1.88 -1.08 0.25; Ni(s) -0.57 -0.21 -0.17; Al(s) -0.61 -2.72 0.36"}}, "notes": ["Whatever has over nine atoms other than H is in a wider cell than the rest. Each energy is taken against its own cell's clean slab.", "No barrier was sought between the gas and its adsorbed state."], "run_times": ["a search for a fragment's poses with the learned potential PET-MAD (147 atoms): 2,095 s on 16 vCPUs (Intel Xeon).", "a search for a step's saddles with the learned potential PET-MAD (147 atoms): 910 s on 16 vCPUs (AMD EPYC).", "rev-vdW-DF2 search for a saddle and its ends in our DFT code, with the learned potential PET-MAD choosing the steps, 2 runs (147 atoms): 594 to 900 s each on 16 vCPUs (AMD EPYC).", "rev-vdW-DF2 relaxation of a slab in our DFT code (112 atoms): 39 s on 16 vCPUs (AMD EPYC).", "rev-vdW-DF2 single point on a slab in our DFT code, with a search for lower electronic states, 3 runs (112 to 147 atoms): 30 to 370 s each on 16 vCPUs (AMD EPYC).", "r²SCAN+rVV10 single point on a slab in our DFT code, with a search for lower electronic states, 2 runs (112 to 147 atoms): 181 to 369 s each on 16 vCPUs (AMD EPYC, Intel Xeon).", "optB88-vdW single point on a slab in our DFT code, with a search for lower electronic states, 2 runs (112 to 147 atoms): 49 to 132 s each on 16 vCPUs (AMD EPYC, Intel Xeon).", "RPBE single point on a slab in our DFT code, with a search for lower electronic states, 2 runs (112 to 147 atoms): 39 to 67 s each on 16 vCPUs (AMD EPYC).", "searches for saddles and their ends with a learned potential, and not DFT (147 atoms): 34 s on one shared H100.", "rev-vdW-DF2 force constants of an adsorbate by finite differences in our DFT code, 6 runs (147 atoms): 885 to 1,207 s each on 16 vCPUs (AMD EPYC, Intel Xeon)."]}